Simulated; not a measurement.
{"formula": "Hf3SnO8", "space_group": "P2", "property": "point defect", "of": {"defect": "Pm on Hf's site", "site": ["Hf", "1c", 0.5, 0.4998, 0]}, "method": {"name": "r²SCAN supercell at one k-point, searched from several starting structures in PBEsol, relaxed in VASP, given its energies by single points in our DFT code, corrected for its size, and set against HSE06's band edges, with the 4f electrons of Pm held in the core, as many as Pm³⁺ has", "program": "VASP 6.6.1 for the supercells' structures, with our DFT code for their energies, our DFT code for the band edges and the permittivity, and pydefect 0.10.1 for the correction", "known_error": "This sort of defect wasn't checked systematically, but donors' levels deeper than 0.1 eV were 0.4 eV from measured ones on average, and anion vacancies' 0.6 eV; any level at which the 4f shell of Pm gains or loses an electron is missing, and so is any charge that needs one, and localised holes were up to 0.8 eV too deep; formation energies were 0.5 eV off for Schottky and Frenkel pairs, nearly all in halides, and a like calculation of neutral oxygen vacancies was 0.8 eV off. All those tests but the oxygen vacancies' had VASP's energies for the supercells, and not our DFT code's. The cells weren't relaxed again in our DFT code, which would usually change the energies only slightly. A capture's relaxation and emission peak are more sensitive to that."}, "notes": ["The 4f electrons of Pm are held in the core, so any band edge, level or trapping that they would bring is left out.", "This Pm has no valence electron left to give once the defect's charge is −1, so at +3 the further holes are on the host's atoms. Only the nearest neighbours are listed, so longer bonds may be left out. HSE06 often makes so wide a gap too narrow, by a few tenths of an eV or, in the widest, by over 2 eV, so levels may lie further from one edge or both than is given, and one just inside the true gap may be missed. The edges' error also passes into the formation energies of charged states, and of those with a shallow or localised carrier.", "The remaining notes are on the crystal's structure and ground state.", "The gap in r²SCAN is typically 20 to 30% too narrow, by our tests."], "caution": "Some of these results are doubtful; see the notes after them.", "structure": {"cell": {"a": 4.882, "b": 5.728, "c": 5.217, "beta": 90.51}, "sites": [["Hf", "1a", 0, 0, 0], ["Hf", "1b", 0, 0.6424, 0.5], ["Hf", "1c", 0.5, 0.4998, 0], ["Sn", "1d", 0.5, 0.1474, 0.5], ["O", "2e", 0.2208, 0.7115, 0.83], ["O", "2e", 0.231, 0.9239, 0.329], ["O", "2e", 0.2729, 0.4225, 0.3251], ["O", "2e", 0.2752, 0.2105, 0.8249]], "relaxed_in": "r²SCAN", "starting_structure": "a calculated one from the Materials Project"}, "values": {"host_band_gap_eV": 5.51, "stable_charges": null, "transition_levels": [{"charges": "+3/+2", "above_valence_band_eV": null, "below_conduction_band_eV": null}, {"charges": "+2/0", "above_valence_band_eV": null, "below_conduction_band_eV": null}, {"charges": "0/-1", "above_valence_band_eV": null, "below_conduction_band_eV": null}], "formation_energy_with_fermi_level_at_valence_band_top_eV": {"+3": null, "+2": null, "+1": null, "0": 2.77, "-1": 3.76}, "formation_energy_with_fermi_level_in_mid_gap_eV": 1.01, "growth_for_these_energies": {"favours_the_defect": "most", "chemical_potentials_from_elements_at_0_K_eV": {"Pm": -8.18, "Hf": -9.21}, "in_equilibrium_with": ["the phases into which the crystal would decompose, in its place", "O₂ gas at 1000 K and 1 bar", "solid HfO₂ from the Materials Project", "solid SnO₂ from the Materials Project", "solid Pm₂Sn₂O₇ (structure by analogy)"]}, "unpaired_electrons_outside_4f_shells": {"+3": null, "0": 1, "-1": 0}, "capture_of_a_carrier": {"charge_before": 0, "captures": "electron", "zero_phonon_line_eV": 4.51, "relaxation_energy_eV": 1.19, "mean_phonon_energy_meV": 48, "huang_rhys_factor": 24.6, "classical_barrier_to_nonradiative_capture_eV": 2.34, "emission_peak_if_radiative_eV": 3.33, "emission_width_at_300_K_eV": 0.66}}, "ground_state": {"method": "r²SCAN", "program": "our DFT code", "energy_above_hull_meV_per_atom": 34, "magnetic_order": "none"}, "notes_on_the_results": {"notes": ["Charges from +3 to −1 were calculated, in a supercell of 96 atoms whose images lie 11.3 Å apart. There, at one mean-value k-point, away from Γ, VASP relaxed 18 defect structures with PBEsol, and then, with r²SCAN, the best at each charge that the defect held. A relaxation stops, often at its first step in the second functional, once it is predicted to gain under 4 meV more in the first or 8 meV in the second, and that gain is counted. One that runs out of steps may have up to 50 meV left. The size correction (after Kumagai and Oba) uses a static permittivity of 17 to 21 by axis. Of three sites it is on the one that is lowest at a charge of −1, by 0.01 and 0.04 eV in PBEsol. Its other charges were started only there, and on another site its levels may differ.", "Aligned by the mean electrostatic potential, HSE06's valence-band top lies 0.75 eV below r²SCAN's, and its conduction-band bottom 0.34 eV above r²SCAN's, whose gap is 4.41 eV with the supercell's settings. These values leave out spin–orbit coupling, which hardly changes the ground state's gap. Unless it is said below, a deep level stays put while those edges move, so its depth changes by that edge's shift.", "The formation energies and levels are from single points in our DFT code with r²SCAN, at the same k-point, on the structures that VASP relaxed: the perfect cell's and the defect's at charges of +3, +2, +1, 0 and −1, and also as the trapped hole distorts it. The elements' energies are our DFT code's too, as the chemical potentials are. The structures, the spins, the orbitals that decide which states count and the relaxation that follows a capture are VASP's. So are r²SCAN's own gap and band edges above, and the energy by which the perfect crystal traps a carrier, which therefore compares only roughly with the energies here. Our DFT code holds the 4f electrons of Pm in the core too, with an f projector that was set by agreement with VASP.", "The level (+2/0) isn't settled: at a charge of +2, its electron might trap itself in so polar a crystal, and no distortion that would trap it was calculated. At the level (0/−1) the hole is localised on a single O (one with 1 Hf, 1 Pm and 1 Sn neighbours). Its energy is taken from the orbital that it empties, in the distorted cell with that orbital filled, since r²SCAN would spread it out, and moves with the valence-band top from r²SCAN to HSE06.", "At a charge of −1, it has 6 O at 2.19 to 2.40 Å, where Hf had 6 O at 2.02 to 2.18 Å. At a charge of +3, it has 5 O at 2.12 to 2.53 Å, where Hf had 6 O at 2.02 to 2.18 Å (of which 1 O is now 2.65 Å away), and lies 0.3 Å off the site, and one O atom has moved 1.8 Å off its site, and two O have formed a bond of 1.45 Å. At a charge of 0 the defect has the localised hole. 74% of its orbital is on one O, with 8% on another O nearby. The first O's bond to Hf, of 1.98 Å, lengthens by 0.17 Å, its bond to Sn, of 2.04 Å, lengthens by 0.09 Å, and its bond to Pm, of 2.40 Å, lengthens by 0.10 Å.", "At a charge of +1 it or the atoms near it can rearrange, but the best such structure that was found didn't come out stable: it has 6 O at 2.13 to 2.55 Å, where Hf had 6 O at 2.02 to 2.18 Å, and lies 0.3 Å off the site, and one O atom has moved 1.4 Å off its site, and two O have formed a bond of 1.48 Å.", "These energies put the crystal 34 meV per atom above its competing phases of other formulas, so it is taken as level with them, which narrows the chemical potentials' range or fixes them.", "At a charge of 0 the defect can capture an electron from the conduction-band bottom, which frees 4.51 eV. The atoms then move, by 3.5 amu^½ Å in mass-weighted distance, and give 1.19 eV to phonons, so the emission peaks at 3.33 eV. Of that relaxation, 0.32 eV is the correction for the cell's size, mostly for the ions' polarisation beyond it. The motion and its forces are only those within the cell. By the forces that set off that motion, the phonons' mean energy is 48 meV, and so the Huang–Rhys factor is 25. That makes the band 0.56 eV wide at half its height in the cold, and 0.66 eV at 300 K. The two states' parabolas cross 2.3 eV up, which is the classical barrier to capture without light. Any error in HSE06's gap passes into these energies. Stiff modes rule the phonons' mean energy, so the Huang–Rhys factor is a lower bound. This isn't the light of a transition within Pm's own d or f shells, which wasn't calculated. The electron is taken from its band's edge, though by this method it first traps itself in this crystal, by 0.54 eV, which would lower the zero-phonon line by as much. In our tests in GaN, this method's emission peaks were 0.15 to 0.9 eV too low.", "A state at a charge of +2 isn't counted, since this method can't put a further, loosely held hole on the same footing as the trapped first one.", "There is only a bound on the energy at a charge of +2, so the levels on either side aren't settled. By this method a hole also traps itself in the perfect crystal, by 0.74 eV, so no more than the rest of its depth binds it to the defect.", "O₂ is taken as no richer than at 1000 K and 1 bar, and all else is at 0 K. With the Fermi level less than 1.74 eV below the conduction-band bottom its energy is below zero, so it would form until it had pushed the Fermi level back.", "With two or more holes, this defect may have a lower structure than the search found, since two O atoms can then bond, and not every pair was tried. So the values that this is likeliest to change aren't given, and the others are for the structures that were found."]}, "run_times": {"this_property": ["Our DFT code, r²SCAN single point, 2 runs: 16 s (12 atoms, 72 k-points) and 45 s (96 atoms, 1 k-point) on 4 vCPUs (Intel Xeon).", "Our DFT code, r²SCAN single point, 6 runs (96 atoms, 1 k-point): from 14 s (charged cell) to 37 s (spin-polarised) on 16 vCPUs (Intel Xeon), summing to 2.2 min.", "Our DFT code, HSE06 single point with band energies (12 atoms, 36 k-points, bands at 2 k-points): 48 s on 16 vCPUs (AMD EPYC).", "Our DFT code, r²SCAN single point with band energies, 2 runs (12 atoms, 128 k-points): 18 s (bands at 4 k-points) and 37 s (bands at 18 k-points) on 4 vCPUs (Intel Xeon).", "Our DFT code, r²SCAN DFPT Γ-point phonons, permittivity and Born charges with their ground state (12 atoms, 72 k-points, further k-points of its own for the field's response): 28 s on 16 vCPUs (AMD EPYC).", "pydefect, finite-size charge corrections, 27 runs: 2 to 4 s each on 4 vCPUs (Intel Xeon), summing to 56 s.", "Its runs, timed or not, include those on the perfect crystal, and any on an element, but not those behind its hull of competing phases."]}}